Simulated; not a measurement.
{"formula": "C17H15ClO5", "space_group": "P-1", "property": "band gap", "method": {"name": "HSE06, without phonons or spin–orbit coupling, but for the values that name the coupling", "program": "dft", "known_error": ""}, "notes": ["Coordinates of k are in the reciprocal axes of the conventional cell."], "structure": {"cell": {"a": 8.035, "b": 8.916, "c": 10.522, "alpha": 85.33, "beta": 75.86, "gamma": 82.36}, "sites": [["C", "2i", 0.021, 0.2086, 0.3982], ["C", "2i", 0.0338, 0.9899, 0.7228], ["C", "2i", 0.0881, 0.8919, 0.6208], ["C", "2i", 0.0976, 0.7365, 0.9644], ["C", "2i", 0.1289, 0.0119, 0.1927], ["C", "2i", 0.1882, 0.6818, 0.4227], ["C", "2i", 0.1836, 0.9147, 0.0797], ["C", "2i", 0.189, 0.2083, 0.3147], ["C", "2i", 0.175, 0.489, 0.7852], ["C", "2i", 0.1978, 0.5887, 0.998], ["C", "2i", 0.2418, 0.111, 0.2123], ["C", "2i", 0.2443, 0.4749, 0.8961], ["C", "2i", 0.2294, 0.384, 0.6888], ["C", "2i", 0.3671, 0.3521, 0.9103], ["C", "2i", 0.3543, 0.2652, 0.7055], ["C", "2i", 0.4225, 0.2461, 0.8158], ["C", "2i", 0.4595, 0.3033, 0.2743], ["H", "2i", 0.0252, 0.2835, 0.0544], ["H", "2i", 0.1193, 0.0671, 0.7378], ["H", "2i", 0.0772, 0.5813, 0.7727], ["H", "2i", 0.1729, 0.7896, 0.8753], ["H", "2i", 0.1921, 0.5966, 0.3535], ["H", "2i", 0.2099, 0.7911, 0.3704], ["H", "2i", 0.215, 0.8946, 0.5559], ["H", "2i", 0.1761, 0.3924, 0.603], ["H", "2i", 0.2869, 0.6484, 0.4785], ["H", "2i", 0.3683, 0.1107, 0.1457], ["H", "2i", 0.4217, 0.3419, 0.9952], ["H", "2i", 0.4687, 0.3428, 0.1722], ["H", "2i", 0.4836, 0.6195, 0.6781], ["H", "2i", 0.5165, 0.1507, 0.8278], ["H", "2i", 0.4727, 0.8112, 0.7211], ["O", "2i", 0.0195, 0.6894, 0.5085], ["O", "2i", 0.0551, 0.836, 0.0685], ["O", "2i", 0.2416, 0.5672, 0.1015], ["O", "2i", 0.2841, 0.3081, 0.3445], ["O", "2i", 0.324, 0.9058, 0.0026], ["Cl", "2i", 0.4287, 0.135, 0.5849]], "relaxed_in": "r²SCAN+rVV10", "starting_structure": "a measured one from the Crystallography Open Database"}, "values": {"band_gap_eV": 3.25, "gap_type": "direct", "valence_top_at": "zone-boundary point k = (0, 0.5, 0)", "conduction_bottom_at": "zone-boundary point k = (0, 0.5, 0)", "least_direct_gap_eV": 3.25, "band_gap_with_spin_orbit_eV": 3.25}, "ground_state": {"method": "r²SCAN+rVV10", "program": "dft", "energy_above_hull_meV_per_atom": 249, "band_gap_eV": 2.41, "magnetic_order": "none"}, "notes_on_the_results": {"notes": ["Spin–orbit coupling doesn't change the gap in r²SCAN on this structure, and so is taken not to change HSE06's.", "The remaining notes are on the crystal's structure and ground state.", "Its volume ends 8% smaller than in the measured structure from which it began. The calculation leaves out thermal and zero-point expansion."]}, "run_times": {"this_property": ["HSE06 single point with band energies (76 atoms, 12 k-points, bands at 6 k-points): 35 s on 32 vCPUs (Intel Xeon).", "r²SCAN single point, 2 runs (76 atoms): 25 s (18 k-points) and 48 s (60 k-points) on 16 vCPUs (Intel Xeon).", "r²SCAN single point with band energies, 2 runs (76 atoms, 18 k-points): 7 s (bands at 16 k-points) and 15 s (bands at 68 k-points) on 16 vCPUs (AMD EPYC).", "r²SCAN+SOC single point with band energies (76 atoms, 18 k-points, with a search for the band edges over many further k-points): 77 s on 16 vCPUs (Intel Xeon).", "Together these used 65 vCPU-minutes.", "Of these, the runs added for a study of the band edges with spin–orbit coupling (methods run: r²SCAN, r²SCAN+SOC) used 46 vCPU-minutes.", "A calculation may also rest on runs that weren't added for it."]}}